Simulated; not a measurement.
{"material": "amorphous SiO₂/largely crystalline HfO₂ with an oxide layer of 50% Tm and 50% Y", "family": "dipole layers between amorphous silica and largely crystalline hafnia", "design": {"dopant": "Y", "codopant": "Tm", "share": 50}, "added_cations_1e14_per_cm2": {"Tm": 3.63, "Y": 3.63}, "method": "Learned potentials made this structure. NEP89 quenched the two films, and PET-MAD relaxed them, and then, with every mass set to 25 u, melted the middle of the stack at 5000 K, held it at 3200 K for 4.5 ps, cooled it to 1400 K in 9 ps and then to 100 K, and relaxed it. r²SCAN in our DFT code at 500 eV (PAW, Γ point, dipole correction) then relaxed it for up to 12 steps, towards 0.12 eV/Å. Atoms tagged 0 stayed where the potentials put them, and those tagged 2 moved as one body. The undoped stacks' and crystalline oxides' values were calculated beforehand in our DFT code, with the same PAW files. A threshold shift is the vacuum step of a blank, which is the same stack with a layer of HfO₂, less this stack's. The learned potential is poor for open 4f shells, so it melted Lu in place of Tm, and only the DFT relaxation tells the two apart. There Tm is trivalent, with its 4f electrons held in the core, so their levels are left out of the gap.", "check_against_measurements": "This method missed its check: for six elements, differences between mean shifts were 0.32 V off, where 0.25 was allowed and predicting no change gives 0.44. That supports a large change's direction, and not its size. The other quantities are unchecked. No measured shift was compared for Tm. Measured with Y alone, in other stacks: −0.14 V for 0.1 nm of its oxide, and −0.22 V for 0.7 nm (Zheng et al., IEEE Transactions on Electron Devices, 2022).", "limits": "There is no silicon channel, gate metal or fixed charge, and the layer was put at the interface by hand. The potentials have no explicit long-range electrostatics. PET-MAD's energies favour large dipoles more than r²SCAN's do, so it probably exaggerates differences between layers. The slab's free faces can set its gap. The melt's height is fixed by an assumed volume for each oxide, which the added thickness mostly repeats.", "note": "This is one small glass. Its step scatters from glass to glass by 0.6 to 1.2 V, depending on the layer, so only the mean of many is a prediction. A state's shares are as our DFT code divides it among the atoms, and another division would give other shares.", "caution": "Some of these results are doubtful; see the notes after them.", "zero_of_the_shifts": "The blank only adds HfO₂ to HfO₂, which should shift nothing, yet its vacuum step lies 0.26 ± 0.05 V from that of the stack with no layer, for an unknown cause. So the zero of these shifts is unsure by about that much, and those from the blank were mostly more negative than the measured ones.", "threshold_shift_of_all_cells_V": {"mean": -0.305, "standard_error": 0.077, "cells": 127, "mean_from_the_stack_with_no_layer": -0.043}, "r2SCAN": {"vacuum_step_hafnia_less_silica_eV": -1.787, "slab_gap_eV": 3.557, "highest_filled_state_shares": {"O": 0.94, "Si": 0.03, "Hf": 0.01, "Y": 0.03, "Tm": 0.0}, "lowest_empty_state_shares": {"O": 0.41, "Si": 0.0, "Hf": 0.59, "Y": 0.0, "Tm": 0.0}, "threshold_shift_V": 0.685, "largest_force_left_eV_per_angstrom": 0.287, "dopants": {"Tm": {"effective_coordination_number": 5.62, "oxygen_bond_angstrom": 2.241, "share_of_its_oxygens_on_Si": 0.43, "share_of_its_oxygens_on_Hf": 0.67}, "Y": {"effective_coordination_number": 5.19, "oxygen_bond_angstrom": 2.246, "share_of_its_oxygens_on_Si": 0.61, "share_of_its_oxygens_on_Hf": 0.5}}, "Si_O_Si_bridges": 40, "oxygens_on_one_Si": 16, "O_O_bonds": 0}, "structure_from_the_learned_potentials": {"cell_angstrom": [10.5, 10.5, 29.0], "elements": "O Si O Si O O Si Si O Si O Si O O O O Si O O O O Si Si O O O Si O O O O O Si O O O O Si O O O O Si O O Si Si Si O O O Si O O Si O O O O O O Si Si O O O O O Si Si Si Si O O O O O Hf O Hf O Hf O O O O Hf O O O Hf O O O Hf Hf O O O O O Hf O O O Hf O O O O O Hf Hf Hf Hf Hf Hf O O Hf O O O O Hf Hf O Hf O O Hf O Hf O O O O Hf Hf Hf O O O O O O Y O Tm Tm Y Tm Y Y O Tm O O O O O O O O", "tags": "11000111100000111010100001100110101010001001010000001100100111111111110012121112111122121221121111122122122212211212212221221212222211112212121111111111111111111111", "positions_angstrom": [[6.106, 7.973, 19.209], [1.071, 8.914, 14.579], [5.775, 4.204, 5.449], [0.482, 7.724, 6.092], [7.397, 4.171, 7.459], [3.013, 3.879, 9.88], [5.918, 10.271, 11.112], [4.568, 7.654, 15.974], [2.236, 9.578, 15.435], [7.151, 4.893, 6.012], [1.87, 5.605, 8.327], [2.647, 4.184, 8.338], [4.549, 8.046, 6.35], [10.038, 4.964, 7.323], [6.844, 2.715, 9.505], [6.269, 6.841, 13.465], [5.752, 6.949, 9.825], [0.224, 9.252, 5.548], [7.192, 7.738, 9.731], [6.677, 8.81, 7.463], [6.238, 1.091, 11.937], [1.114, 0.074, 6.0], [10.056, 5.0, 5.692], [2.691, 8.866, 8.253], [0.391, 0.531, 7.368], [1.907, 4.033, 12.449], [2.521, 3.164, 11.247], [0.072, 7.45, 7.668], [1.223, 1.496, 5.219], [10.26, 5.95, 9.835], [2.127, 9.267, 10.646], [8.544, 4.627, 5.188], [3.447, 9.064, 9.744], [0.797, 4.043, 5.212], [1.52, 8.669, 13.027], [3.434, 2.932, 5.503], [6.996, 10.175, 9.876], [5.918, 7.465, 6.981], [4.088, 4.281, 7.602], [10.306, 6.548, 5.21], [6.671, 4.324, 12.843], [8.363, 1.619, 7.553], [0.286, 5.98, 8.348], [9.546, 2.432, 12.028], [2.669, 10.062, 6.054], [6.317, 8.474, 13.764], [9.507, 0.617, 8.176], [7.537, 9.067, 8.808], [5.611, 6.534, 8.273], [2.092, 7.518, 6.04], [8.942, 9.605, 8.28], [4.738, 3.371, 6.406], [0.641, 7.434, 15.092], [1.435, 2.09, 10.72], [7.131, 2.637, 7.943], [1.788, 3.089, 7.465], [8.36, 6.397, 11.578], [5.706, 2.26, 7.176], [6.842, 6.506, 6.044], [7.725, 8.849, 14.443], [4.468, 10.249, 10.253], [10.445, 1.573, 11.039], [5.663, 5.602, 12.627], [4.346, 7.758, 10.112], [5.671, 5.78, 10.966], [4.207, 5.166, 13.16], [3.298, 6.989, 15.209], [0.195, 6.175, 12.451], [0.883, 9.246, 11.626], [9.842, 6.748, 11.184], [1.808, 2.898, 5.828], [3.081, 8.616, 6.688], [1.832, 7.326, 19.241], [1.922, 8.975, 23.808], [9.491, 2.468, 18.817], [5.422, 8.973, 23.804], [3.666, 0.377, 17.768], [0.5, 3.643, 15.934], [5.363, 10.478, 20.112], [3.673, 2.575, 23.37], [2.015, 10.186, 20.186], [3.545, 0.865, 19.696], [8.342, 9.373, 17.414], [5.42, 5.636, 20.054], [3.675, 4.045, 21.979], [7.174, 4.044, 21.988], [9.095, 8.19, 15.86], [1.931, 6.532, 23.753], [1.315, 4.71, 19.952], [0.172, 4.048, 21.992], [7.172, 2.571, 23.375], [9.073, 4.926, 20.245], [8.61, 6.355, 15.222], [8.922, 6.531, 23.76], [2.643, 3.839, 18.598], [2.223, 0.796, 16.419], [0.628, 5.062, 17.455], [1.799, 2.679, 17.255], [10.186, 9.742, 14.8], [1.926, 3.724, 23.8], [7.176, 1.319, 21.789], [10.301, 6.126, 19.073], [3.681, 6.573, 21.794], [0.165, 1.322, 21.794], [1.998, 2.309, 19.884], [5.425, 5.162, 22.276], [0.17, 9.293, 21.994], [7.175, 6.571, 21.798], [4.343, 2.702, 18.74], [3.671, 9.293, 21.988], [8.92, 3.722, 23.808], [9.158, 0.879, 17.682], [5.303, 1.859, 17.147], [3.674, 7.824, 23.381], [7.113, 9.748, 19.205], [0.172, 7.827, 23.388], [8.922, 5.163, 22.284], [0.547, 0.11, 17.715], [5.424, 1.279, 23.74], [7.173, 7.823, 23.384], [3.671, 1.318, 21.788], [8.902, 10.361, 19.943], [7.175, 9.291, 21.99], [5.424, 6.529, 23.754], [0.157, 2.917, 20.235], [0.171, 2.575, 23.378], [3.464, 5.563, 18.095], [5.423, 10.407, 22.271], [0.174, 6.574, 21.802], [8.92, 8.974, 23.812], [1.921, 10.41, 22.277], [5.42, 3.721, 23.801], [7.335, 6.421, 19.695], [3.862, 8.052, 17.452], [1.39, 1.933, 14.756], [3.951, 1.762, 15.614], [1.921, 1.283, 23.745], [8.921, 10.411, 22.278], [4.025, 7.034, 19.278], [1.926, 5.164, 22.278], [0.244, 0.204, 11.998], [8.919, 1.28, 23.751], [10.433, 7.685, 17.572], [8.274, 5.797, 18.061], [9.683, 3.715, 14.483], [5.964, 9.094, 12.282], [7.167, 5.191, 16.356], [9.024, 7.628, 19.822], [0.298, 9.12, 19.328], [5.916, 2.954, 11.269], [9.84, 1.453, 13.966], [3.252, 3.128, 14.033], [8.76, 5.242, 13.298], [2.144, 6.089, 13.457], [9.795, 1.131, 9.666], [1.896, 6.885, 16.896], [10.208, 8.336, 11.028], [5.17, 8.774, 14.919], [9.514, 1.886, 16.106], [6.24, 3.284, 16.346], [2.002, 4.618, 15.085], [5.748, 6.664, 16.408], [6.9, 0.856, 17.958], [3.854, 2.537, 11.953]]}, "structure_after_r2SCAN": {"cell_angstrom": [10.5, 10.5, 29.0], "elements": "O Si O Si O O Si Si O Si O Si O O O O Si O O O O Si Si O O O Si O O O O O Si O O O O Si O O O O Si O O Si Si Si O O O Si O O Si O O O O O O Si Si O O O O O Si Si Si Si O O O O O Hf O Hf O Hf O O O O Hf O O O Hf O O O Hf Hf O O O O O Hf O O O Hf O O O O O Hf Hf Hf Hf Hf Hf O O Hf O O O O Hf Hf O Hf O O Hf O Hf O O O O Hf Hf Hf O O O O O O Y O Tm Tm Y Tm Y Y O Tm O O O O O O O O", "tags": "11000111100000111010100001100110101010001001010000001100100111111111110012121112111122121221121111122122122212211212212221221212222211112212121111111111111111111111", "positions_angstrom": [[6.066, 7.512, 19.038], [1.068, 8.561, 14.448], [5.775, 4.204, 5.449], [0.482, 7.724, 6.092], [7.397, 4.171, 7.459], [3.031, 3.815, 9.872], [5.896, 10.284, 11.099], [4.67, 7.267, 15.85], [2.196, 9.14, 15.401], [7.151, 4.893, 6.012], [1.87, 5.605, 8.327], [2.647, 4.184, 8.338], [4.549, 8.046, 6.35], [10.038, 4.964, 7.323], [6.838, 2.701, 9.504], [6.042, 6.818, 13.317], [5.777, 6.936, 9.816], [0.224, 9.252, 5.548], [7.222, 7.722, 9.736], [6.677, 8.81, 7.463], [6.207, 1.142, 11.873], [1.114, 0.074, 6.0], [10.056, 5.0, 5.692], [2.691, 8.866, 8.253], [0.391, 0.531, 7.368], [1.82, 3.799, 12.374], [2.461, 2.992, 11.149], [0.072, 7.45, 7.668], [1.223, 1.496, 5.219], [10.125, 5.92, 9.778], [2.12, 9.303, 10.588], [8.544, 4.627, 5.188], [3.459, 9.059, 9.725], [0.797, 4.043, 5.212], [1.566, 8.54, 12.905], [3.434, 2.932, 5.503], [6.99, 10.157, 9.886], [5.918, 7.465, 6.981], [4.088, 4.281, 7.602], [10.306, 6.548, 5.21], [6.787, 4.254, 12.757], [8.363, 1.619, 7.553], [0.286, 5.98, 8.348], [9.616, 2.429, 12.101], [2.669, 10.062, 6.054], [6.254, 8.386, 13.709], [9.507, 0.617, 8.176], [7.537, 9.067, 8.808], [5.611, 6.534, 8.273], [2.092, 7.518, 6.04], [8.942, 9.605, 8.28], [4.738, 3.371, 6.406], [0.708, 7.048, 14.866], [1.352, 2.007, 10.535], [7.131, 2.637, 7.943], [1.788, 3.089, 7.465], [8.379, 6.326, 11.703], [5.706, 2.26, 7.176], [6.842, 6.506, 6.044], [7.696, 8.732, 14.325], [4.47, 10.256, 10.206], [10.408, 1.522, 11.024], [5.719, 5.484, 12.532], [4.372, 7.757, 10.121], [5.716, 5.695, 10.873], [4.275, 4.831, 12.907], [3.405, 6.616, 15.057], [0.316, 6.002, 12.263], [0.887, 9.178, 11.564], [9.819, 6.698, 11.176], [1.808, 2.898, 5.828], [3.081, 8.616, 6.688], [1.748, 6.948, 19.037], [1.846, 8.559, 23.592], [9.415, 2.063, 18.63], [5.346, 8.557, 23.588], [3.536, -0.021, 17.58], [0.423, 3.29, 15.8], [5.265, 10.05, 19.904], [3.597, 2.16, 23.154], [1.941, 9.819, 19.989], [3.47, 0.506, 19.491], [8.248, 8.935, 17.258], [5.38, 5.19, 19.866], [3.599, 3.629, 21.764], [7.098, 3.628, 21.773], [9.043, 7.804, 15.64], [1.855, 6.116, 23.537], [1.279, 4.342, 19.8], [0.096, 3.632, 21.776], [7.096, 2.155, 23.159], [9.033, 4.501, 20.022], [8.607, 6.096, 14.833], [8.846, 6.115, 23.544], [2.545, 3.484, 18.393], [2.086, 0.405, 16.296], [0.718, 4.665, 17.32], [1.655, 2.272, 17.101], [10.177, 9.372, 14.64], [1.85, 3.308, 23.584], [7.1, 0.903, 21.573], [10.296, 5.734, 18.865], [3.605, 6.157, 21.578], [0.089, 0.906, 21.578], [1.93, 1.947, 19.691], [5.349, 4.746, 22.061], [0.094, 8.878, 21.779], [7.099, 6.156, 21.582], [4.243, 2.309, 18.485], [3.595, 8.877, 21.772], [8.844, 3.306, 23.592], [9.036, 0.445, 17.546], [5.22, 1.454, 16.918], [3.598, 7.408, 23.165], [7.018, 9.302, 19.008], [0.096, 7.411, 23.172], [8.846, 4.747, 22.068], [0.447, -0.296, 17.563], [5.348, 0.863, 23.524], [7.096, 7.408, 23.168], [3.595, 0.902, 21.573], [8.814, 9.945, 19.746], [7.098, 8.875, 21.774], [5.348, 6.113, 23.538], [0.084, 2.521, 20.033], [0.095, 2.159, 23.162], [3.439, 5.176, 17.935], [5.347, 9.991, 22.055], [0.098, 6.158, 21.587], [8.844, 8.558, 23.596], [1.845, 9.994, 22.061], [5.344, 3.305, 23.585], [7.32, 5.93, 19.42], [3.939, 7.621, 17.323], [1.217, 1.636, 14.587], [3.792, 1.369, 15.444], [1.845, 0.867, 23.529], [8.845, 9.995, 22.062], [4.041, 6.605, 19.136], [1.849, 4.748, 22.062], [0.205, 0.133, 11.942], [8.842, 0.864, 23.535], [10.392, 7.275, 17.342], [8.272, 5.33, 17.772], [9.261, 3.504, 14.751], [5.899, 9.148, 12.297], [7.312, 4.706, 15.944], [8.942, 7.173, 19.599], [0.235, 8.713, 19.144], [5.747, 2.988, 11.182], [9.637, 1.037, 13.911], [3.148, 2.763, 13.929], [9.037, 4.671, 12.925], [2.218, 5.807, 13.332], [9.661, 1.122, 9.695], [1.935, 6.564, 16.725], [10.192, 8.277, 11.0], [5.179, 8.569, 14.955], [9.438, 1.4, 15.962], [6.097, 2.917, 16.122], [1.906, 4.282, 14.927], [5.88, 6.26, 16.159], [6.809, 0.448, 17.775], [3.72, 2.25, 11.845]]}, "notes_on_the_results": {"known_limit": "Where our DFT code holds a lanthanide's 4f shell in the core, it uses pslibrary's PAW files with an added f projector. That projector was set by agreement with VASP, so a repeat in VASP isn't wholly independent. "}, "run_times": ["melt and quench of 2 cells with the learned potential PET-MAD, 64 runs (164 atoms): 2,358 to 5,002 s each on 4 vCPUs (AMD EPYC, Intel Xeon).", "r²SCAN relaxation in our DFT code, 128 runs (164 atoms): 153 to 1,364 s each on 16 vCPUs (AMD EPYC, Intel Xeon).", "HSE06 single point in our DFT code, 4 runs (164 atoms): 832 to 1,126 s each on 16 vCPUs (AMD EPYC, Intel Xeon)."]}